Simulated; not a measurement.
{"step": "Cu(iPr-amd)* → Cu* + iPr-amd*", "covered_by": "C2H5*, 10 in the cell, or 5.5 a nm²", "abbreviations": {"iPr-amd": "N,N'-diisopropylacetamidinate, C8H17N2"}, "face": "θ-CuAl₂(001)", "about": "Part of a network of reactions for the thermal atomic layer deposition of CuAl2 on itself. The slab was cut from the crystal at rev-vdW-DF2's lattice (a = 6.044, c = 4.870 Å), and is 7.1 Å thick, with its lowest 55% of atoms held and Al outermost. In rev-vdW-DF2 it had the lowest surface energy of 29 endings of 9 low-index faces that aren't polar, each in its smallest cell, at chemical potentials midway between those of the film's equilibria with its two neighbouring solids. In rev-vdW-DF2's tests of this slab with Cl, CO and an adatom, a finer k-mesh than the energies' moved an energy of adsorption by up to 0.07 eV (5.8%), a wider cell (where the site was the same) by 0.02 eV (1.8%), and more held layers by 0.10 eV (8.0%), where the percentages are of those energies' mean size. The film is taken to be this form of the crystal, though it may grow in another, or be amorphous.", "method": "Plane-wave PAW DFT in our DFT code. rev-vdW-DF2 made the structures and vibrations, from starts that learned potentials proposed, and r²SCAN+rVV10, optB88-vdW and RPBE are single points on those structures. optB88-vdW is close kin to rev-vdW-DF2, so their agreement shows little. RPBE has no dispersion, so it binds large fragments too weakly, to the slab and to each other. A star marks what is adsorbed. Energies are electronic, with no zero-point energy unless they say so. PET-MAD ran with D3 dispersion. The slab is Al80Cu30, with its lowest 60 atoms held, in a cell of 1.83 nm² by 27.5 Å, with a dipole correction. Its k-mesh is 2×2 shifted for structures and 3×3 for energies, which are extrapolated from a Gaussian smearing of 0.2 eV. Each energy had a search for lower electronic states. rev-vdW-DF2's also tested for a magnet, and the other methods have spin only where it found one. In a bond or a structure the slab's atoms are marked (s) and the layer's (l), and z is from the slab's highest atom under the layer alone. Atoms count as bonded within 1.22 times the sum of their covalent radii plus 0.1 Å, and hollows of different stacking aren't told apart. Wavenumbers are with the slab held still, so by the reduced mass the stretch of a bond to one of its atoms is too low, by up to about half where that atom is much the lighter. The layer is held still too, so the stretch of a heavy atom's bond to one of its light atoms can be several times too low. The layer's copies are spectators, and whatever the equation names is added to them. Every structure has that same count, which stay whole on the slab but are arranged anew, and its energy is taken against the layer alone, as its own search arranged it, which needn't be the lowest way. What is added can squeeze the spectators into the rest of a small cell, which can cost more than on a wide face at this coverage. Only a metal atom that is added, bare or in a complex, may bond to spectators, and not if one of its ligands is their like. Any other bond to one counts as another species, and so as another step. Whether such a layer would form, or last at a process's temperature, isn't tested here. Each reactant and product is at its lowest found, in a cell of its own with the whole layer. But Cu(iPr-amd)* was sought by landing the free molecule, so a lower form may lie behind a barrier. A path may pass through such a form, and the values still count from the given one.", "the_layer_alone_in_rev-vdW-DF2": {"copies_by_their_bonds": {"C to 1 Al": 10}, "it_rebuilds_the_face": "It moves atoms of the slab by up to about 1.0 Å."}, "search": "The learned potential PET-MAD began 32 scans, tried tops in 112 further arrangements of the spectators, and refined the lowest. DFT tried 2 of its lowest paths, and a lower one may exist. Moves between sites, of the spectators too, are taken to be faster than the step.", "known_errors": ["Against 15 barriers of small molecules on Ru, Rh, Ir and NiAl, derived from measurements (three are those of functionals that match molecular beams, one of them RPBE), the mean absolute error was 0.41 eV (46% of the mean size) in rev-vdW-DF2, 0.50 (55%) in r²SCAN+rVV10, 0.35 (39%) in optB88-vdW and 0.16 (18%) in RPBE. On average rev-vdW-DF2 put the 7 from the gas 0.56 eV (77%) too low, the 5 splittings on the surface 0.29 eV (31%) too low and the 3 recombinations 0.28 eV (22%) too high. In rev-vdW-DF2, 29 differences between them of over 0.2 eV (0.87 on average) were 58% off, and 86% had the right sign. So rev-vdW-DF2 missed our pass mark (0.2 eV and 25%, with differences under 50% off and 85% right in sign). RPBE met it. Trends between faces are barely tested. No measured case had a halogen, a precursor or a large ligand, or was on Mo or a silicide.", "In all 26 whole reactions that were checked against tabulated enthalpies (of metal halides, carbonyls and RuO₄), all four methods put the way from the gaseous precursor to the film too far uphill, by a mean 1.6 to 1.9 eV a molecule (47% to 57% of the mean size). Their spread doesn't show this error, and how it's shared among the steps is unknown.", "That check is of clean faces. Among spectators only two values were checked, water's binding among O on Ru and CO's barrier to burning among O on Rh (with 0.44 of a layer, against the measured 0.5), and the mean absolute error was 0.18 eV (20% of the mean size) in rev-vdW-DF2, 0.33 (37%) in r²SCAN+rVV10, 0.18 (21%) in optB88-vdW and 0.27 (30%) in RPBE. These are too few for a pass.", "A lower arrangement may exist. A fragment that is no step's reactant has seldom had such a start.", "Of 161 random states and tops on covered faces, a search twice as long from another seed found one lower by over 0.1 eV for 29 (18%), by 1.12 eV at most, and only a higher one for 25. It found one for 1 of the 2 that had none.", "In 14 random cases with no spin in the narrower cells, VASP's r²SCAN+rVV10 gave the saddles' heights over their two ends within 0.008 eV of this program's on average (1.0% of their mean size), and 0.04 eV at worst."], "outcome": "The top is a saddle that was converged on DFT's forces, with a negative curvature along its mode. DFT relaxations from its two sides gave the structures before and after it. Those could stop at 0.05 eV/Å, so either may be a shelf and no true minimum.", "top_above_the_reactants_eV": {"covered": {"rev-vdW-DF2": 1.19, "r²SCAN+rVV10": 1.26, "optB88-vdW": 1.1, "RPBE": 1.06, "range": "0.20 eV, 17% of their mean size (0.16 eV without RPBE)"}, "clean": {"rev-vdW-DF2": 0.62, "r²SCAN+rVV10": 0.74, "optB88-vdW": 0.57, "RPBE": 0.77}}, "top_above_the_free_molecule_eV": {"covered": {"rev-vdW-DF2": -1.07, "r²SCAN+rVV10": -1.64, "optB88-vdW": -1.38, "RPBE": 1.99, "range": "3.63 eV, 239% of their mean size (0.57 eV without RPBE)", "signs": "differ, but only by RPBE's"}, "clean": {"rev-vdW-DF2": -3.7, "r²SCAN+rVV10": -3.94, "optB88-vdW": -3.86, "RPBE": -2.1}}, "rise_of_the_top_from_the_clean_face_eV": {"rev-vdW-DF2": 2.62, "r²SCAN+rVV10": 2.3, "optB88-vdW": 2.48, "RPBE": 4.09, "range": "1.79 eV, 62% of their mean size (0.32 eV without RPBE)", "signs": "agree"}, "entrance": "PET-MAD pressed the molecule through the layer onto the slab and lifted it off in several ways, and DFT relaxed only the highest point of the lowest one or two, with the height of its centre held and springs that keep its bonds from stretching far, which can raise it. A point whose layer then moved by over 0.8 Å is passed over, so the easiest way in may be lower. It lay 4.8 Å from the slab, and at -0.54 eV against the free molecule in rev-vdW-DF2. So no clear barrier over the gas was seen, but the potential may hide one further in. The layer moved by up to 0.4 Å in that relaxation, so a point further in may lie higher.", "rates": {"about": "By transition-state theory, at kT/h over the highest in free energy of the top and the two sides, with no tunnelling, diffusion or count of equivalent paths. Where two fragments meet, a constant is per site, and is to be multiplied by both coverages. The adsorbate's atoms vibrate harmonically on a rigid slab, with imaginary modes and those under 50 cm⁻¹ raised to that, which understates the entropy of what is loosely bound. They leave out the layer's own vibrations and the entropy of its arrangements. The products apart have no energy here, so no rise to them is counted.", "°C": [200, 300, 400], "forward": {"rev-vdW-DF2_zero_point_change_to_the_top_eV": -0.04, "rev-vdW-DF2_prefactor_over_the_top_at_300_°C_per_s": "7.8e+12", "log10_rate_constant_per_s": {"rev-vdW-DF2": [0.7, 2.8, 4.4], "r²SCAN+rVV10": [-0.1, 2.2, 3.8], "optB88-vdW": [1.6, 3.6, 5.0], "RPBE": [2.0, 4.0, 5.3], "range": [2.1, 1.8, 1.5], "range_without_RPBE": [1.7, 1.4, 1.2]}}, "from_the_gas": {"about": "Of an ideal gas that is trapped at every collision, and then either leaves or takes this step, on 15 sites a nm². It assumes a free way to where the path begins, which may be a ready hole in the layer, so the real chance may be orders of magnitude lower.", "collisions_per_site_and_s_at_10_Pa": [5600.0, 5100.0, 4700.0], "log10_chance_per_collision_if_the_way_in_is_free": {"rev-vdW-DF2": [0.0, -0.5, -1.5], "r²SCAN+rVV10": [0.0, 0.0, 0.0], "optB88-vdW": [0.0, 0.0, -0.1], "RPBE": [-31.2, -27.2, -24.4], "range": [31.2, 27.2, 24.4], "range_without_RPBE": [0.0, 0.5, 1.5]}}}, "in_rev-vdW-DF2": {"apart": {"Cu(iPr-amd)*": "Cu to 4 Al and 1 Cu; N to 1 Al"}, "along_the_path": {"before": {"eV_against_the_top_on_the_structures_mesh": -1.25, "parting_Cu1–N7_Å": 1.96, "bonded": "Cu to 4 Al and 1 Cu; N to 1 Al"}, "top": {"eV_against_the_top_on_the_structures_mesh": 0.0, "parting_Cu1–N7_Å": 2.92, "bonded": "Cu to 4 Al and 1 Cu; N to 1 Al"}, "after": {"eV_against_the_top_on_the_structures_mesh": -0.13, "parting_Cu1–N7_Å": 3.75, "bonded": "Cu to 5 Al and 2 Cu; N to 1 Al"}}, "at_the_top": {"bonds_to_the_slab_Å": {"Cu1–Al(s)": [2.4, 2.4, 2.65, 2.8], "Cu1–Cu(s)": [2.42], "N18–Al(s)": [1.91]}, "own_bonds_Å": {"C2–C6": 1.52, "C6–N7": 1.3, "N7–C8": 1.47, "C8–C10": 1.51, "C8–C14": 1.54, "C6–N18": 1.38, "N18–C19": 1.49, "C19–C21": 1.54, "C19–C25": 1.52}, "bader_charge_e": "not given, as its basins were doubtful", "work_function_eV": {"the_layer_alone": 4.19, "with_it": 3.8}, "wavenumbers_cm-1": "46i 73 88 89 97 111 143 147 155 163 175 191 197 224 239 243 269 272 295 319 360 399 422 434 457 500 530 574 672 802 804 871 914 918 920 928 952 978 1002 1029 1096 1105 1116 1127 1150 1164 1248 1281 1284 1327 1335 1342 1350 1357 1363 1367 1416 1421 1424 1427 1434 1439 1441 1450 1456 1463 1537 2800 2887 2905 2938 2952 2961 2963 3003 3013 3015 3017 3021 3039 3057 3058 3076 3124", "to_the_nearest_spectators_Å": ["H26–H(l) 1.81", "H28–H(l) 2.01", "H11–H(l) 2.01"], "structure_Å": "Cu1 0.00 0.00 0.20; C2 -1.85 1.61 4.42; H3 -1.72 0.54 4.65; H4 -2.91 1.84 4.50; H5 -1.32 2.18 5.20; C6 -1.29 1.87 3.03; N7 -0.09 1.50 2.70; C8 0.82 1.15 3.80; H9 0.30 0.62 4.62; C10 1.93 0.26 3.31; H11 2.29 0.63 2.34; H12 2.78 0.23 4.01; H13 1.58 -0.77 3.16; C14 1.41 2.46 4.37; H15 0.63 3.15 4.71; H16 2.00 2.96 3.58; H17 2.09 2.24 5.21; N18 -2.10 2.45 2.07; C19 -3.07 3.48 2.53; H20 -3.17 4.16 1.65; C21 -2.60 4.34 3.72; H22 -2.97 5.37 3.60; H23 -1.50 4.39 3.80; H24 -2.99 3.97 4.67; C25 -4.47 2.98 2.81; H26 -4.49 2.21 3.59; H27 -4.93 2.55 1.91; H28 -5.10 3.81 3.16; Cu(s) 0.36 1.68 -1.50; Al(s) -1.67 2.06 0.24; Al(s) 1.14 -2.55 -0.06; Al(s) -2.19 -0.41 -0.69; Al(s) 2.24 0.09 -0.67; H(l) -4.85 0.50 4.07; H(l) -6.41 4.32 1.72; H(l) 3.87 1.87 2.22"}}, "notes": ["In RPBE the reactant lies above the free molecule at this structure, so barriers and rates from that state mean little there."], "doubts": ["Some of these results are doubtful; see the notes after them."], "notes_on_the_results": {"doubts": ["Cu(iPr-amd)*, with the layer, moves an atom of the slab by about 1.0 Å, so it doesn't simply lie on the face as that was cut.", "In rev-vdW-DF2 1 of 6 starts of Cu(iPr-amd)* didn't stay as they were. The lowest of those moved an atom of the surface by 1.8 Å, 0.52 eV above the given state.", "The top, with the layer, moves an atom of the slab by about 1.47 Å, so it doesn't simply lie on the face as that was cut."]}, "run_times": ["a search for a fragment's layers with the learned potential PET-MAD (250 atoms): 13,438 s on 16 vCPUs (AMD EPYC).", "anneals by molecular dynamics, and relaxations with a learned potential, and not DFT (180 atoms): 145 s on one shared H100.", "relaxations with a learned potential, and not DFT (180 atoms): 3 s on one shared H100.", "rev-vdW-DF2 relaxation of a slab in our DFT code, 5 runs (180 atoms): 148 to 754 s each on 16 vCPUs (AMD EPYC).", "rev-vdW-DF2 single point on a slab in our DFT code, with a search for lower electronic states, 3 runs (180 atoms): 61 to 376 s each on 16 vCPUs (AMD EPYC).", "a search for a fragment's poses with the learned potential PET-MAD (138 atoms): 2,123 s on 16 vCPUs (Intel Xeon).", "a search for a step's saddles with the learned potential PET-MAD, 2 runs (138 to 208 atoms): 2,703 to 4,713 s each on 16 vCPUs (AMD EPYC, Intel Xeon).", "a search for a fragment's poses among spectators with the learned potential PET-MAD (208 atoms): 9,329 s on 16 vCPUs (Intel Xeon).", "rev-vdW-DF2 search for a saddle and its ends in our DFT code, with the learned potential PET-MAD choosing the steps (208 atoms): 1,998 s on 16 vCPUs (AMD EPYC).", "r²SCAN+rVV10 single point on a slab in our DFT code, with a search for lower electronic states (180 atoms): 336 s on 16 vCPUs (AMD EPYC).", "optB88-vdW single point on a slab in our DFT code, with a search for lower electronic states (180 atoms): 128 s on 16 vCPUs (Intel Xeon).", "RPBE single point on a slab in our DFT code, with a search for lower electronic states (180 atoms): 129 s on 16 vCPUs (AMD EPYC).", "rev-vdW-DF2 single point on a slab in our DFT code, with a search for lower electronic states (208 atoms): 181 s on 32 vCPUs (AMD EPYC).", "r²SCAN+rVV10 single point on a slab in our DFT code, with a search for lower electronic states (208 atoms): 159 s on 32 vCPUs (AMD EPYC).", "optB88-vdW single point on a slab in our DFT code, with a search for lower electronic states (208 atoms): 84 s on 32 vCPUs (AMD EPYC).", "RPBE single point on a slab in our DFT code, with a search for lower electronic states (208 atoms): 77 s on 32 vCPUs (AMD EPYC).", "rev-vdW-DF2 force constants of an adsorbate by finite differences in our DFT code, 5 runs (208 atoms): 975 to 2,902 s each on 16 vCPUs (AMD EPYC, Intel Xeon)."]}